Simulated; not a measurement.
{"formula": "ZrNiP2", "space_group": "P4/nmm", "property": "Seebeck coefficient against doping and temperature", "of": {"carriers": "electrons"}, "method": {"name": "Boltzmann equation at a constant relaxation time, on HSE06's bands with spin–orbit coupling, as our own script fitted them to its levels and r²SCAN's", "program": "The DFT code and BoltzTraP2 26.3.1", "known_error": "In our tests on five undoped semimetals at 300 K, it had the wrong sign in two, and missed the measured coefficients by 8 to 79 μV/K, while it gave another, Fe₂VAl, a false gap of about 1 eV. In later tests with the DFT code on ScAs and WSi₂, whose bands overlap by over 1 eV, it had the right signs, and missed their small coefficients by up to 7 μV/K. Our only test on a doped crystal whose bands overlap by over 0.1 eV in r²SCAN was Cu₃SbSe₄, which is really a semiconductor, and there it missed measured coefficients by up to 370 μV/K."}, "notes": ["Each mass is that of one parabolic band with as many electrons and the same conductivity or Seebeck coefficient. Those are of the electrons alone, and count the undoped crystal's own among them.", "The values without an axis are for grains of all orientations side by side.", "While one sign of carrier conducts, the coefficient depends on how the relaxation time changes with energy, and not on its length. The second set of values has scattering in proportion to the density of states, which in doped crystals missed measurements by more, nearly always falling short, and sometimes had the wrong sign. Among undoped semimetals it had the measured sign in CoSi, NbP, NbAs, TaAs and ScAs, but on r²SCAN's bands not in Fe₂VAl.", "Doping only moves the Fermi level in the static crystal's bands, which is crude at 10²¹ per cm³. Phonon drag and polarons are left out, and whether the crystal can be so doped or so heated isn't calculated."], "caution": "Some of these results are doubtful; see the notes after them.", "values": {"seebeck_coefficient_microvolt_per_K": null}, "structure": {"origin_choice": 2, "cell": {"a": 3.597, "c": 8.942}, "sites": [["Zr", "2c", 0.25, 0.25, 0.2695], ["Ni", "2a", 0.75, 0.25, 0], ["P", "2b", 0.75, 0.25, 0.5], ["P", "2c", 0.25, 0.25, 0.8469]], "relaxed_in": "r²SCAN", "starting_structure": "a calculated one from the Materials Project"}, "ground_state": {"method": "r²SCAN", "program": "dft", "energy_above_hull_meV_per_atom": 25, "magnetic_order": "none"}, "notes_on_the_results": {"notes": ["The fit to HSE06's levels misses by more than our check allows. The interpolation misses further points by about 15 meV, which is more than our check allows. So the figures are only a guide, and aren't counted as this crystal's values.", "The bands are r²SCAN's, corrected by a fit to HSE06's own levels at 97 k-points. Near the edges the fit misses a point that is left out of it by about 54 meV, on average.", "The bands have an overlap of 1.97 eV, against an overlap of 1.63 eV in r²SCAN with spin–orbit coupling. A narrow gap or an overlap can change much with the method, and these results with it. HSE06 was made self-consistent on a thin k-mesh, which can widen a narrow gap by about 0.05 eV.", "Within 0.3 eV of their bottom, the conduction bands have minima at a point near k = (0.44, 0, 0) (4 valleys), at a point near k = (0.18, 0.18, 0.5) (4 valleys, 0.08 eV higher) and at a point near k = (0.37, 0, 0.5) (4 valleys, 0.29 eV higher). Here k is in the reciprocal axes of the conventional cell. Near the conduction band's bottom the fit misses one of HSE06's own levels by 59 meV, so a valley there may be only the fit's, and the electrons' masses and coefficients may be well off. Valleys with a barrier of under 15 meV between them count as one.", "BoltzTraP2 interpolated the bands from 775 k-points that symmetry leaves distinct, and misses further points in and around the overlap by about 15 meV.", "If the real crystal has a gap, even HSE06 may leave it too narrow or closed, since the structure was relaxed without one, which can move the bonds that set it.", "The undoped crystal's own electrons and holes change the coefficient by 10 μV/K or more up to 10²¹ per cm³ at 300 K, up to 10²¹ at 600 K and up to 10²¹ at 900 K, and the second set's often at heavier doping and lower temperature too. Those values hang on the overlap, and on giving electrons and holes the same relaxation time.", "The undoped values hang on the overlap, and the coefficient above all on the assumption that electrons and holes have the same relaxation time.", "The highest power factor is sought among the dopings of 10¹⁷ to 10²¹ per cm³ that give the coefficient the carriers' own sign, and leave the Fermi level within 0.5 eV of the overlap. At 300 K it is still rising at one of those limits. At 300, 600 and 900 K its coefficient is under 100 μV/K in size, so the carriers' own conduction of heat would leave a poor thermoelectric."]}, "run_times": {"this_property": ["r²SCAN+SOC single point with band energies, 10 runs (8 atoms, 432 k-points): from 14 s (bands at 50 k-points) to 30 s (bands at 119 k-points) on 16 vCPUs (AMD EPYC), summing to 3.5 min.", "Gaussian-process model of a hybrid's correction to the bands, 5 runs: 1 to 2 s each on 4 vCPUs (AMD EPYC), summing to 7 s.", "HSE06+SOC single point with band energies, 4 runs (8 atoms, 36 k-points, light settings): from 5.4 min (bands at 20 k-points) to 9.4 min (bands at 27 k-points) on 16 vCPUs (AMD EPYC), summing to 27 min.", "BoltzTraP2, band interpolation and Boltzmann transport (8 atoms, 14 bands, 775 irreducible k-points): 30 s on 4 vCPUs (AMD EPYC).", "BoltzTraP2, band interpolation and search for valleys (8 atoms, 14 bands, 775 irreducible k-points): 25 s on 4 vCPUs (AMD EPYC).", "Together these used 8.2 vCPU-hours."]}}